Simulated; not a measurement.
{"property": "core-level binding energies and their shifts (XPS)", "surface": "bare β-Ga₂O₃(010)", "species": "SiH3(NiPr2) ((diisopropylamino)silane), after a reaction on the surface. It is split into C6H16NSi (bonded to the surface's Ga and O) and H (bonded to the surface's Ga). Within the adsorbate 1 Si–H bond opened.", "structure_from": "r²SCAN+rVV10 in our DFT code relaxed it, after a search with a learned potential. That search was for the whole adsorbate and met this product on the way, so other products may lie lower, and the barrier to it wasn't calculated. In that functional it lies at -3.62 eV from the clean slab and the free adsorbate.", "series": ["Core levels of the products of the adsorption of the monoaminosilanes on bare β-Ga₂O₃(010), changing the amino group", "Core levels of the products of the adsorption of SiH3(NiPr2) on bare oxides, changing the oxide", "Core levels of the products of the adsorption of SiH3(NiPr2) on β-Ga₂O₃(010), changing how the surface is ended"], "slab": "The slab was cut from the bulk crystal, with 6 planes, of which the lowest 2 are held. Its back is bare and relaxed. Here its cell has 48 Ga, 72 O, Si, 17 H, 6 C and N in all, on 1.37 nm², which makes 0.73 of the added species per nm². The clean face is metastable, as a rearranged form of a slab of 120 atoms lies about 1.2 eV lower in r²SCAN+rVV10.", "definition": "A binding energy is the energy that takes one electron out of that atom's core shell, with the other electrons relaxed and the nuclei held, as in the main line of an X-ray photoelectron spectrum (XPS). It counts from the clean face's vacuum level, with the substrate's own lines held where they are on the clean face, as spectra are aligned in practice. A measured spectrum counts from the sample's Fermi level, and so lies several eV lower, so it's the distances between the lines here, the substrate's included, that compare with one. A shift is this line less the other, so that a positive one is a higher binding energy. Its initial-state part is the change in the depth of the shell's Kohn–Sham level without a hole, and its final-state part is the rest, which is negative where the hole is better screened. Satellites, multiplets and vibrations are left out.", "method": "Plane-wave PAW DFT in VASP 6.6.1, in r²SCAN, HSE06 and PBEsol, all on that one structure, with a cutoff of 450 eV, real-space projectors, Gaussian smearing of 0.05 eV, the Γ point, and the Coulomb kernel cut off across the vacuum. The PAW files are Ga_d, O, Si_GW, H, C and N_GW. Each energy is the difference of two self-consistent total energies, with and without the hole (ΔSCF). The hole is spherical and has no spin, and the rest of the core is frozen. The runs have no spin. The electron leaves the slab. Our own classical correction turns the thin slab, with a hole in every cell, into a thick solid with one hole. It treats the hole as a charge in a layered dielectric (after Komsa and Pasquarello, Phys. Rev. Lett. 110, 095505, 2013), whose permittivity is the slab's own answer to a field in r²SCAN. With a hole the bands' fillings are held, with few or no empty bands, so VASP's warnings of too few bands and of their order are expected. The energy is minimised until a step gains under 3 meV, or for at most 16 steps (twice, if those still gain over 30), in PBEsol from the ground state's orbitals, and then in each other functional from the last one's. That aims at the state which grows out of the ground state, though where the hole pulls an empty level down, electrons can drift into it. Charges are Bader's, from critic2, and count the hole's own. They're only a rough guide to a shift, since a hole makes its atom's basin swell, and the border between two atoms of one element moves easily. So a species' gain of Bader electrons overstates what the hole draws from the slab, most of all where its atom is bonded to the surface. A bond here is a distance within about 0.4 Å of the sum of two covalent radii. For H that is 0.3 Å, so a line's fragment may be named without an H that bridges to the surface.", "scale": "The calculation gives only differences, so each functional is made to match one measured line of each element, which no shift depends on: Si 2p3/2 at 107.1 eV in SiH4 gas (our estimate from the 107.3 eV that Ozaki et al., 2016 give for Si 2p, which we take for the doublet's centre); N 1s at 405.52 eV in NH3 gas (as given by Jana and Herbert, 2023); C 1s at 290.84 eV in CH4 gas (as given by Wang and Chong, 2025); Ga 2p3/2 at 1116.4 eV from the Fermi level in gallium (as given by the X-Ray Data Booklet), with HSE06 made to match r²SCAN on GaMe3 gas instead; O 1s at 539.9 eV in H2O gas (as given by Ozaki et al., 2016). ", "known_errors": "Our lab check was on OH, water and small molecules on oxides, half of them on TiO₂. r²SCAN missed 14 measured shifts between two lines of one element in one sample by 0.30 eV on average, or 11% of their mean size (HSE06 by 0.31 eV and PBEsol by 0.29 eV), and by 1.1 at most, and had the right sign in 14 of the 14 of 0.2 eV or more. It missed 4 distances between lines of unlike elements by 0.34 eV on average, or 0.16% (HSE06 by 0.26 eV and PBEsol by 0.53 eV), and by 0.5 at most. That met our own marks. It had no case like this one, with such a species on this sort of substrate, so these values' errors may be larger. The scale of Ga is set in a metallic crystal, and carries over to other materials less well. On such scales r²SCAN's binding energies of gases were off from measurements by -0.1 to +0.1 eV for Sn, -1.2 to -0.3 eV for Ti, -1.1 to -0.3 eV for Cr, +0.3 to +0.4 eV for Fe and +0.2 to +0.9 eV for Co (at most 0.3%), and no other element was tested. A distance between such a line and another element's has that error too, and shifts between like compounds should be surer. On the molecules by which we chose the PAW files, r²SCAN's shifts differed on average from those of all-electron PySCF, whose whole core relaxes, by 0.18 eV for Si (7%; 6 molecules; 0.11 eV in the final-state part alone), 0.04 eV for N (1%; 8 molecules; 0.02 eV in the final-state part alone), 0.05 eV for C (1%; 10 molecules; 0.03 eV in the final-state part alone), 0.04 eV for Ga (2%; 4 molecules; 0.29 eV in the final-state part alone) and 0.03 eV for O (2%; 8 molecules; 0.05 eV in the final-state part alone). In tests on a few insulators and semiconductors, a line moved by 0.03 eV on average and 0.16 at most with the holes twice as far apart, at the same coverage (21 holes, in PBEsol); by 0.03 eV on average and 0.10 at most with a thicker slab (9 holes, in PBEsol); by 0.01 eV on average and 0.08 at most with a finer k-mesh (15 holes, in PBEsol); by 0.03 eV on average and 0.13 at most with a cutoff of 600 eV and exact projectors (9 holes, in r²SCAN). Between our thin slabs of one compound, the distance of the substrate's own lines from each other varies by up to about 0.4 eV (0.7 in SrTiO₃). No shift of a surface species from a free molecule was checked against measurements, and such a one also has the error of the face's vacuum level. The lines are for this coverage, and include the field of the species in the other cells. In three PBEsol tests outside metals, a quarter of the coverage moved a line by 0.14 to 0.37 eV, or 14 to 27% of the species' change to the vacuum level. A line also depends on its structure: bonds 0.02 Å shorter moved one molecule's Hf 4f by 0.22 eV.", "substrate": {"about": "Its own lines are of a hole on one atom near the clean slab's middle, which is only 4 Å under its outermost atoms, moved by their initial-state shifts to the mean of that element's atoms there.", "binding_energy_eV": {"Ga 2p3/2": {"r²SCAN": 1123.11, "HSE06": 1123.21, "PBEsol": 1122.89}, "O 1s": {"r²SCAN": 536.34, "HSE06": 536.29, "PBEsol": 536.42}}, "standard_deviation_of_those_atoms'_levels_in_r²SCAN_eV": {"Ga": 0.11, "O": 0.21}, "electronic_permittivity_in_the_slab's_middle_in_r²SCAN": 3.9, "change_of_the_vacuum_level_from_the_clean_face's_in_r²SCAN_eV": -1.01}, "lines": [{"line": "Si 2p3/2", "atom": "Si1", "which_is": "Si in C6H16NSi, bonded to 2 H and N, and to 2 O of the surface", "atoms_like_it_with_itself": 1, "bond_lengths_ang": {"H": [1.47, 1.54], "N": [2.07], "surface O": [1.67, 1.83]}, "height_over_the_clean_face's_outermost_heavy_atom_ang": 1.1, "binding_energy_eV": {"r²SCAN": 107.95, "HSE06": 108.05, "PBEsol": 107.76}, "shifts": [{"from": "free SiH3(NiPr2)'s Si bonded to 3 H and N", "eV": {"r²SCAN": 1.54, "HSE06": 1.61, "PBEsol": 1.38}, "initial-state_part_in_r²SCAN_eV": 3.02, "final-state_part_in_r²SCAN_eV": -1.48}], "in_r²SCAN": {"bader_charge_without_and_with_the_hole_e": [2.89, 2.39], "species'_gain_of_bader_electrons_with_the_hole": 0.49, "correction_for_the_hole's_images_already_included_eV": 2.4}}, {"line": "N 1s", "atom": "N2", "which_is": "N in C6H16NSi, bonded to 2 C and Si, and to Ga of the surface", "atoms_like_it_with_itself": 1, "bond_lengths_ang": {"C": [1.51, 1.52], "Si": [2.07], "surface Ga": [2.0]}, "height_over_the_clean_face's_outermost_heavy_atom_ang": 1.8, "binding_energy_eV": {"r²SCAN": 404.47, "HSE06": 404.58, "PBEsol": 404.63}, "shifts": [{"from": "free SiH3(NiPr2)'s N bonded to 2 C and Si", "eV": {"r²SCAN": 0.83, "HSE06": 0.92, "PBEsol": 0.83}, "initial-state_part_in_r²SCAN_eV": 2.5, "final-state_part_in_r²SCAN_eV": -1.67}], "in_r²SCAN": {"bader_charge_without_and_with_the_hole_e": [-1.31, -1.23], "species'_gain_of_bader_electrons_with_the_hole": 0.32, "correction_for_the_hole's_images_already_included_eV": 2.5}}, {"line": "C 1s", "atom": "C3", "which_is": "C in C6H16NSi, bonded to H, N and 2 C", "atoms_like_it_with_itself": 1, "bond_lengths_ang": {"H": [1.09], "N": [1.51], "C": [1.52, 1.53]}, "height_over_the_clean_face's_outermost_heavy_atom_ang": 2.4, "binding_energy_eV": {"r²SCAN": 291.33, "HSE06": 291.41, "PBEsol": 291.37}, "shifts": [{"from": "free SiH3(NiPr2)'s C bonded to H, N and 2 C", "eV": {"r²SCAN": -0.03, "HSE06": 0.01, "PBEsol": -0.06}, "initial-state_part_in_r²SCAN_eV": 1.09, "final-state_part_in_r²SCAN_eV": -1.12}], "in_r²SCAN": {"bader_charge_without_and_with_the_hole_e": [0.3, -0.77], "species'_gain_of_bader_electrons_with_the_hole": 0.18, "correction_for_the_hole's_images_already_included_eV": 2.59}}, {"line": "C 1s", "atom": "C4", "which_is": "C in C6H16NSi, bonded to H, N and 2 C", "atoms_like_it_with_itself": 1, "bond_lengths_ang": {"H": [1.09], "N": [1.52], "C": [1.53, 1.53]}, "height_over_the_clean_face's_outermost_heavy_atom_ang": 2.7, "binding_energy_eV": {"r²SCAN": 291.71, "HSE06": 291.79, "PBEsol": 291.74}, "shifts": [{"from": "free SiH3(NiPr2)'s C bonded to H, N and 2 C", "eV": {"r²SCAN": 0.36, "HSE06": 0.38, "PBEsol": 0.31}, "initial-state_part_in_r²SCAN_eV": 1.48, "final-state_part_in_r²SCAN_eV": -1.12}], "in_r²SCAN": {"bader_charge_without_and_with_the_hole_e": [0.3, -0.76], "species'_gain_of_bader_electrons_with_the_hole": 0.18, "correction_for_the_hole's_images_already_included_eV": 2.61}}, {"line": "C 1s", "atom": "C5", "which_is": "C in C6H16NSi, bonded to 3 H and C", "atoms_like_it_with_itself": 4, "bond_lengths_ang": {"H": [1.09, 1.09, 1.09], "C": [1.53]}, "height_over_the_clean_face's_outermost_heavy_atom_ang": 4.1, "binding_energy_eV": {"r²SCAN": 290.78, "HSE06": 290.81, "PBEsol": 290.78}, "shifts": [{"from": "free SiH3(NiPr2)'s C bonded to 3 H and C", "eV": {"r²SCAN": 0.48, "HSE06": 0.49, "PBEsol": 0.44}, "initial-state_part_in_r²SCAN_eV": 1.38, "final-state_part_in_r²SCAN_eV": -0.9}], "in_r²SCAN": {"bader_charge_without_and_with_the_hole_e": [-0.01, -1.1], "species'_gain_of_bader_electrons_with_the_hole": 0.17, "range_of_the_like_atoms'_initial-state_shifts_from_this_one_eV": [-0.13, 0.11], "correction_for_the_hole's_images_already_included_eV": 2.8}}, {"line": "Ga 2p3/2", "atom": "Ga6", "which_is": "surface Ga bonded to 3 O, and to N of the species", "atoms_like_it_with_itself": 1, "bond_lengths_ang": {"O": [1.82, 1.85, 1.92], "species N": [2.0]}, "height_over_the_clean_face's_outermost_heavy_atom_ang": 0.0, "binding_energy_eV": {"r²SCAN": 1123.68, "HSE06": 1123.8, "PBEsol": 1123.46}, "shifts": [{"from": "the substrate's own line", "eV": {"r²SCAN": 0.57, "HSE06": 0.58, "PBEsol": 0.57}, "initial-state_part_in_r²SCAN_eV": 0.8, "final-state_part_in_r²SCAN_eV": -0.23}], "in_r²SCAN": {"bader_charge_without_and_with_the_hole_e": [1.81, 2.14], "correction_for_the_hole's_images_already_included_eV": 2.33}}, {"line": "O 1s", "atom": "O7", "which_is": "surface O bonded to 2 Ga, and to Si of the species", "atoms_like_it_with_itself": 2, "bond_lengths_ang": {"Ga": [1.91, 1.92], "species Si": [1.67]}, "height_over_the_clean_face's_outermost_heavy_atom_ang": -0.2, "binding_energy_eV": {"r²SCAN": 537.46, "HSE06": 537.44, "PBEsol": 537.5}, "shifts": [{"from": "the substrate's own line", "eV": {"r²SCAN": 1.12, "HSE06": 1.15, "PBEsol": 1.08}, "initial-state_part_in_r²SCAN_eV": 0.84, "final-state_part_in_r²SCAN_eV": 0.28}], "in_r²SCAN": {"bader_charge_without_and_with_the_hole_e": [-1.45, -0.87], "range_of_the_like_atoms'_initial-state_shifts_from_this_one_eV": [0.0, 0.07], "correction_for_the_hole's_images_already_included_eV": 2.31}}, {"line": "Ga 2p3/2", "atom": "Ga8", "which_is": "surface Ga bonded to H and 3 O", "atoms_like_it_with_itself": 1, "bond_lengths_ang": {"H": [1.53], "O": [1.77, 1.9, 2.17]}, "height_over_the_clean_face's_outermost_heavy_atom_ang": 0.2, "binding_energy_eV": {"r²SCAN": 1122.93, "HSE06": 1122.97, "PBEsol": 1122.74}, "shifts": [{"from": "the substrate's own line", "eV": {"r²SCAN": -0.18, "HSE06": -0.24, "PBEsol": -0.15}, "initial-state_part_in_r²SCAN_eV": -0.04, "final-state_part_in_r²SCAN_eV": -0.14}], "in_r²SCAN": {"bader_charge_without_and_with_the_hole_e": [1.6, 1.97], "correction_for_the_hole's_images_already_included_eV": 2.28}}], "agreement_of_the_functionals": {"shifts_whose_sign_they_agree_on": 7, "shifts_whose_sign_they_disagree_on": 0, "other_shifts_within_0.1_eV_of_zero_in_one_or_more": 1, "their_mean_span": "0.09 eV, or 14% of the shifts' mean size"}, "clean_face's_top_atoms'_binding_energies_in_r²SCAN_eV": ["O bonded to 2 Ga, 0.0 Å deep: 535.48", "Ga bonded to 3 O, 0.4 Å deep: 1123.61", "O bonded to 3 Ga, 0.0 Å deep: 536.66", "Ga bonded to 4 O, 0.4 Å deep: 1123.31", "Ga bonded to 6 O, 1.5 Å deep: 1123.10", "O bonded to 4 Ga, 1.7 Å deep: 536.50", "Ga bonded to 4 O, 1.5 Å deep: 1122.93", "O bonded to 3 Ga, 1.7 Å deep: 536.18"], "structure": {"about": "In Å, with z along the outward normal. The atoms with lines are numbered, and the rest of the species and the slab's nearest atoms follow.", "cell_ang": [[11.595, 0.0, 0.0], [-2.913, 11.854, 0.0], [0.0, 0.0, 23.0]], "atoms": ["Si1 0.00 0.00 0.00", "N2 -1.85 -0.53 0.74", "C3 -2.05 -1.92 1.30", "C4 -2.48 0.57 1.58", "C5 -2.06 0.57 3.04", "Ga6 -2.64 -0.41 -1.09", "O7 -0.92 0.42 -1.33", "Ga8 3.24 -0.71 -0.92", "H 0.40 -1.49 -0.03", "H 0.36 0.72 1.24", "C -3.49 -2.18 1.70", "C -1.07 -2.32 2.40", "C -2.21 1.97 1.01", "H -3.78 -1.68 2.63", "H -4.19 -1.85 0.92", "H -3.64 -3.25 1.84", "H -1.84 -2.58 0.46", "H -1.33 -1.95 3.39", "H -0.05 -1.99 2.18", "H -1.04 -3.41 2.45", "H -3.56 0.41 1.53", "H -0.97 0.58 3.15", "H -2.46 -0.27 3.60", "H -2.44 1.48 3.51", "H -2.19 2.03 -0.08", "H -2.97 2.67 1.37", "H -1.24 2.37 1.33", "H 2.86 -1.49 0.34", "O 4.62 0.37 -1.16", "O -4.15 0.60 -1.15", "O 1.49 0.57 -0.91", "O -2.64 -1.58 -2.53", "O 3.04 -1.64 -2.56", "Ga 0.19 0.24 -2.87", "Ga 0.35 -2.91 -1.35", "O -1.21 -3.67 -1.13", "Ga -4.05 2.43 -1.52", "O 0.37 2.21 -2.81", "O 0.36 -1.68 -2.72", "O -1.15 4.34 -1.10", "O -2.69 2.29 -2.83", "O -1.07 0.24 -4.25", "O -3.92 -3.99 -1.09", "Ga -1.17 3.31 -2.60", "O -4.09 4.16 -1.10", "O 1.81 -3.95 -1.14", "Ga -5.49 -3.20 -1.49", "Ga -2.67 -0.67 -4.19", "Ga 5.86 0.20 -2.50", "Ga -2.41 -3.56 -2.53", "O -7.10 -3.64 -1.07"]}, "run_times": ["the ground state of a slab in VASP, in PBEsol and then r²SCAN and then HSE06, with its answer to a field (145 atoms): 4,257 s on 16 vCPUs (AMD EPYC).", "a core hole of a slab in VASP, in PBEsol and then r²SCAN and then HSE06, 8 runs (145 atoms): 1,922 to 2,895 s each on 16 vCPUs (AMD EPYC)."]}